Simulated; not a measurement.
{"formula": "W3MoSe8", "space_group": "P-6m2", "property": "core-level binding energy in X-ray photoemission", "of": {"line": "W 4f7/2"}, "method": {"name": "HSE06 without the valence electrons' spin–orbit coupling, with a core electron taken out of one atom in a supercell of 108 atoms, and the valence electrons relaxed (ΔSCF)", "program": "dft", "known_error": "In our tests without moments, this calculation in HSE06 put 15 measured lines of elements past Ti too low by 0.4 to 2.8 eV, so only differences between one element's crystals should be set against measurements."}, "notes": ["The hole leaves the supercell charged. The DFT code adds -0.05 eV for its periodic images, with the electrons' permittivity of 6.4 to 14.8 that it gives in r²SCAN.", "Counted from the valence band's top, an energy tells as much of that top as of the atom's charge, and a spectrum that is counted from the Fermi level would lie higher.", "The sites of W are numbered as the structure lists them, and a value without a site is the mean over its atoms.", "The energies are the calculation's own, with no measured line to set their scale. In the supercell, the DFT code's search for a lower state of the electrons was off. Satellites, vibrations and surfaces are left out."], "caution": "The crystal's structure or ground state is in some doubt; see the notes after the results.", "values": {"binding_energy_from_the_valence_band_top_eV": 31.4, "binding_energy_from_the_valence_band_top_by_site_eV": {"W1": 31.41, "W2": 31.4}, "counted_from": "the valence band's top"}, "structure": {"cell": {"a": 3.301, "c": 26.271}, "sites": [["W", "1a", 0, 0, 0], ["W", "2h", "1/3", "2/3", 0.2502], ["Mo", "1b", 0, 0, 0.5], ["Se", "2g", 0, 0, 0.1869], ["Se", "2g", 0, 0, 0.3136], ["Se", "2h", "1/3", "2/3", 0.0634], ["Se", "2h", "1/3", "2/3", 0.4369]], "relaxed_in": "r²SCAN+rVV10", "starting_structure": "an ordered model of a disordered alloy, made by putting other elements into a structure from the Materials Project or the Crystallography Open Database and relaxing it with the learned potential PET-OMat"}, "ground_state": {"method": "r²SCAN+rVV10", "program": "dft", "energy_above_hull_meV_per_atom": 1, "magnetic_order": "none"}, "notes_on_the_results": {"notes": ["The same calculation in plain r²SCAN gives a mean of 32.17 eV. Part of that difference is the core's own, and alike in all of the element's crystals.", "The remaining notes are on the crystal's structure and ground state.", "At its size, the gap in r²SCAN+rVV10 is typically 20 to 40% too narrow, by our tests, and can be under half the real one."]}, "run_times": {"this_property": ["HSE06 single point (12 atoms, 81 k-points): 36 s on 16 vCPUs (AMD EPYC).", "r²SCAN DFPT permittivity and Born charges with their ground state (12 atoms, 242 k-points, further k-points of its own for the field's response): 67 s on 16 vCPUs (AMD EPYC).", "pydefect, image-charge correction: 2 s on 4 vCPUs (AMD EPYC).", "HSE06 ΔSCF core-level binding energy from a ground state and a spin-polarised core-hole run, 2 runs (108 atoms, 9 k-points): 5.9 to 6.0 h each on 32 vCPUs (Intel Xeon).", "r²SCAN+rVV10 single point (12 atoms, 81 k-points): 14 s on 4 vCPUs (AMD EPYC).", "r²SCAN single point (12 atoms, 81 k-points): 8 s on 4 vCPUs (AMD EPYC).", "r²SCAN ΔSCF core-level binding energy from a ground state and a spin-polarised core-hole run, 2 runs (108 atoms, 9 k-points): 19 to 22 min each on 16 vCPUs (AMD EPYC).", "Together these used 392 vCPU-hours."]}}